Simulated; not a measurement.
{"formula": "Co2TiAl", "space_group": "Fm-3m", "property": "relaxed structure and ground state", "method": {"name": "BLYP", "program": "dft", "in_general": "The crystal is relaxed with density functional theory in a plane-wave PAW code, using BLYP, a GGA functional, with spin. DFT starts from a learned potential's guess (PET-MAD or PET-OMat) where that lies near the starting structure, and from the starting structure too where the guess goes far. A few collinear magnetic orders are tried wherever a moment survives, and the relaxation keeps the starting symmetry unless such an order lowers it. All this is at 0 K, for perfectly ordered crystals, without zero-point energy, spin–orbit coupling, a Hubbard U or long-range dispersion forces."}, "values": {"volume_Å3_per_atom": 12.78, "density_g_per_cm3": 6.26, "formation_energy_eV_per_atom": -0.624, "band_gap_eV": 0.0, "magnetic_order": "ferromagnetic", "net_spin_moment_μB_per_formula_unit": 1.0, "largest_atomic_spin_moment_μB": 0.62}, "structure": {"cell": {"a": 5.892}, "sites": [["Co", "8c", 0.25, 0.25, 0.25], ["Ti", "4a", 0, 0, 0], ["Al", "4b", 0.5, 0.5, 0.5]], "relaxed_in": "BLYP", "starting_structure": "a calculated one from the Materials Project", "before_relaxation": {"space_group": "Fm-3m", "cell": {"a": 5.799}, "sites": [["Co", "8c", 0.25, 0.25, 0.25], ["Ti", "4a", 0, 0, 0], ["Al", "4b", 0.5, 0.5, 0.5]]}}, "notes_on_the_results": {"notes": ["Relaxed Co₂TiAl: space group Fm-3m, 4 atoms in the primitive cell, 12.78 Å³ per atom, 6.26 g/cm³", "Neighbours: Co has 4 Ti at 2.55 Å, 4 Al at 2.55 Å and 6 Co at 2.95 Å. Ti has 8 Co at 2.55 Å and 6 Al at 2.95 Å. Al has 8 Co at 2.55 Å and 6 Ti at 2.95 Å.", "Formation energy: −0.624 eV per atom, from ferromagnetic hcp Co (space group P6_3/mmc), hcp Ti (space group P6_3/mmc) and fcc Al (space group Fm-3m).", "Magnetism: ferromagnetic, with a net moment of 1.00 μB per formula unit (μ₀M = 0.228 T). The moments within atomic spheres, whose radii are about 0.4 of each atom's shortest bond and so grow with it, are Co 0.62, Ti −0.12 μB.", "This is the lowest state found from eight collinear starts. On the structure relaxed from parallel spins, rougher runs with fewer k-points give the states these energies in meV per Co, by the share of Co–Co pairs that are opposed: parallel, 0; 1/3 at 2.95 Å, +8.0; 1/6 at 2.95 Å, +12.4; 2/3 at 2.95 Å (0.4 μB on Co), +28. With each relaxed and with the full k-points, the best other state lies 10.9 meV per Co higher. The list leaves out the state without moments, which lies at +38.", "Band gap (BLYP): none, so it is a metal. The density of states at the Fermi level, averaged over about 0.1 eV, is 0.37 per eV per atom. Its spin polarisation is 99%, in favour of the majority spin. It is a half-metal: the minority spin has a gap of 0.40 eV, with the Fermi level 0.25 eV above the gap's lower edge."]}, "run_times": {"this_calculation": ["BLYP single point, 9 runs: from 3 s (4 atoms, 6×6×6 k-mesh, spin-polarised) to 83 s (8 atoms, 2,048 k-points, spin-polarised) on 4 vCPUs, summing to 2.8 min.", "BLYP single point (16 atoms, 1,024 k-points, spin-polarised): 13 s on 16 vCPUs (AMD EPYC).", "BLYP relaxation, 3 runs (spin-polarised): from 17 s (4 atoms, 9×9×9 k-mesh, 6 steps) to 36 s (8 atoms, 392 k-points, 5 steps) on 4 vCPUs (Intel Xeon), summing to 78 s.", "BLYP relaxation, 3 runs (spin-polarised, 4 steps): from 10 s (16 atoms, 196 k-points) to 23 s (16 atoms, 1,024 k-points) on 16 vCPUs (AMD EPYC), summing to 45 s.", "BLYP single point, 3 runs (spin-polarised, light settings): from 5 s (4 atoms, 9×9×9 k-mesh) to 14 s (8 atoms, 432 k-points) on 4 vCPUs, summing to 27 s.", "BLYP single point with band energies, 2 runs (4 atoms, 16×16×16 k-mesh, spin-polarised): 22 s (bands at 145 k-points) and 23 s (bands at 5 k-points) on 4 vCPUs (Intel Xeon).", "Together these used 37 vCPU-minutes."]}}